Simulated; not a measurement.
{"formula": "RhPdCuGa", "space_group": "F-43m", "property": "optical response and colour of a metal", "method": {"name": "r²SCAN", "program": "dft", "known_error": "In our tests on 21 metals, its reflectance near 633 nm missed the measured one by 4 percentage points in the median, but by 19 to 28 in copper, TiN and AuAl₂, and in an earlier test by 38 in VN."}, "notes": ["The spectrum is that of independent particles, without local fields or spin–orbit coupling. The free electrons' damping isn't calculated, but taken as 0.1 eV. The transitions between bands are smeared by 0.1 eV, and their lifetimes, which would smooth peaks and dips, are left out.", "A reflectance is a flat surface's at normal incidence, and the colour is that of its mirror reflection in daylight. They and ε are means over polarisations. The film is free-standing and has that mean ε, and the sunlight is AM1.5G. The sphere is far smaller than the wavelength, and a value for a range is a mean over photon energy.", "r²SCAN puts the filled d bands of Cu too high, so any transitions from them begin too low, in a true metal by some tenths of an eV.", "The lowest plasmon is taken as the first energy at which ε₁ rises through zero with an ε₂ under 2, or under 5 if that zero is sharp. The strongest peak of energy loss can lie far higher. Over 8 eV ε₁ often grazes zero, so the plasmon can be many eV wide, and another zero could have counted. Its energy hasn't been tested against measurement."], "structure": {"cell": {"a": 5.974}, "sites": [["Rh", "4a", 0, 0, 0], ["Pd", "4b", 0.5, 0.5, 0.5], ["Cu", "4c", 0.25, 0.25, 0.25], ["Ga", "4d", 0.75, 0.75, 0.75]], "relaxed_in": "r²SCAN", "starting_structure": "a calculated one from the Alexandria database"}, "values": {"unscreened_plasma_energy_of_free_electrons_eV": 5.28, "lowest_plasmon_eV": 14.22, "interband_onset_eV": null, "reflectance_percent": {"450 nm": 52, "550 nm": 55, "633 nm": 53, "650 nm": 53}, "permittivity_at_633_nm": {"ε1": -0.2, "ε2": 19}, "interband_ε2": {"0.5 eV": 13, "0.75 eV": 22, "1 eV": 27, "1.25 eV": 26, "1.5 eV": 26, "2 eV": 19, "3 eV": 11, "5 eV": 5.3}, "plasmonic_quality_−ε1/ε2_at_633_nm": 0.01, "colour_CIELAB": {"L*": 79, "a*": -1, "b*": 2, "C*": 2}, "sunlight_absorbed_by_an_opaque_piece_percent": 42, "daylight_through_a_10_nm_film_percent": 24, "absorption_of_a_small_sphere_in_water_um2_per_um3": {"400 to 700 nm": 18, "700 to 1350 nm": 5.6}, "mean_interband_ε2_from_800_to_2500_nm": 24}, "ground_state": {"method": "r²SCAN", "program": "dft", "energy_above_hull_meV_per_atom": 9, "magnetic_order": "none"}, "notes_on_the_results": {"notes": ["The mean ε₁ first rises through zero at 1.30 eV, but with an ε₂ of 27 that is too damped to count as a plasmon. The lowest zero that is sharp, or has little loss, is the plasmon at 14.22 eV.", "Up to 8 eV, the mean ε₂ of the transitions between bands has local peaks of 27 at 1.1 eV, 7.5 at 5.6 eV and 7.5 at 7.1 eV. It is already over 1 at 0.3 eV, the lowest energy that is looked at, so no onset is given. A clear window, in which it stays under 1 just above the plasmon, is looked for only where the plasmon lies under 5 eV.", "Between 0.5 and 5 eV, a small sphere of it in water absorbs with its most prominent peak at 4.92 eV, where its cross-section for each volume is 65 μm² per μm³ and ε is 0.25 + 5.5i. The sphere's plasmon needs ε₁ near −3.5 and a small ε₂."]}, "run_times": {"this_property": ["r²SCAN single point with independent-particle optics (4 atoms, 10×10×10 k-mesh, 28 empty bands): 2.9 min on 4 vCPUs (AMD EPYC)."]}}